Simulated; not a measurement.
{"formula": "CuV2S4", "space_group": "Fd-3m", "property": "surface energy and work function", "of": {"face": "(1 1 1)", "terminations": ["V, with Cu at 0.71 Å beneath it as cut", "Cu, with 4 S at 0.76 Å beneath it as cut"]}, "method": {"name": "r²SCAN on a slab", "program": "dft", "known_error": "In our r²SCAN tests on four faces of Fe and Ni, work functions were 0.25 to 1.0 eV too low, and Fe's mean surface energy matched measurement; other magnets' are untested."}, "notes": ["The slab was started in the crystal's magnetic order, and no other was tried at the face.", "The surface stress is rough: in our test on one face of a metal, it went from 0.8 to 1.9 N/m with the mesh and the thickness.", "The moments are sizes, for each element's outermost atoms, however deep those lie. Each is within a sphere whose radius is about 0.4 of its atom's shortest bond, so a change in that bond at the face changes the value by that alone.", "The cut breaks 7.1 V–S (2.41 Å) and 4.8 Cu–S (2.23 Å) bonds per nm², for the two new faces together.", "The slab's two sides differ, so its energy and stress are their means, and any pair of numbers is in the order of the terminations.", "The slab is bare and stoichiometric. A learned potential (PET-OMat) chose its cut and starting positions, from which r²SCAN relaxed it, with its middle held. A reconstruction may have been missed, and no other thickness was tried.", "The remaining notes are on the crystal's structure and ground state.", "A real form can lie above another if it is made at high pressure or temperature. DFT can also misrank two forms, as r²SCAN puts rutile above anatase, and hcp Co above bcc.", "Without a U, r²SCAN can turn an insulating sulfide or selenide with moments into a metal, as r²SCAN did GaV₄S₈ in our tests, though most such metals had no gap in HSE06 either.", "r²SCAN can give a metal moments that are too large, or that the real one lacks, and can choose the wrong order."], "caution": "The crystal's structure or ground state is in some doubt; see the notes after the results.", "values": {"mean_surface_energy_J_per_m2": 0.84, "work_function_eV": [3.7, 5.62], "mean_tensile_surface_stress_averaged_over_directions_N_per_m": -0.1, "outer_atoms_move_out_from_slab_middle_A": [{"V": -0.23}, {"Cu": -0.53}], "moment_within_spheres_of_topmost_atoms_μB": [{"V": 2.1}, {"V": 1.22}], "their_moment_within_spheres_in_the_crystal_μB": [{"V": 1.47}, {"V": 1.47}]}, "structure": {"origin_choice": 2, "cell": {"a": 9.857}, "sites": [["Cu", "8a", 0.125, 0.125, 0.125], ["V", "16d", 0.5, 0.5, 0.5], ["S", "32e", 0.2557, 0.2557, 0.2557]], "relaxed_in": "r²SCAN", "starting_structure": "a calculated one from the Materials Project", "slab": {"atoms": 28, "thickness_A": 11.4, "surface_cell": {"a": 6.97, "b": 6.97, "gamma": 120.0}}}, "ground_state": {"method": "r²SCAN", "program": "dft", "energy_above_hull_meV_per_atom": 20, "magnetic_order": "ferromagnetic"}, "notes_on_the_results": {"notes": ["Another cut of this face gives 0.81 J/m².", "The remaining notes are on the crystal's structure and ground state.", "Another structure of this formula, one from the Materials Project in space group F-43m, lies 7 meV per atom below the crystal.", "The V ions lie on a symmetry axis and, by a rough count from the net moment, may have their d level partly filled, and no run started from a Jahn–Teller distortion that alternates from ion to ion. So r²SCAN could have missed a gap that needs such a distortion, or an order of the orbitals or charges."]}, "run_times": {"this_property": ["The learned potential PET-OMat, first guess at the structure, which DFT may not use (14 atoms): 10 s on 4 vCPUs (AMD EPYC).", "The learned potential PET-OMat, screening and relaxations of candidate slabs, 5 runs: from 85 s (at most 96 atoms, 1 face) to 4.8 min (at most 96 atoms, 7 faces) on 16 vCPUs (AMD EPYC), summing to 15 min.", "r²SCAN relaxation in a fixed cell, 5 runs (spin-polarised, cell with vacuum): from 72 s (28 atoms, 36 k-points, 6 steps) to 7.0 min (56 atoms, 18 k-points, 6 steps) on 16 vCPUs (AMD EPYC), summing to 22 min.", "r²SCAN single point, 10 runs (spin-polarised): from 52 s (28 atoms, 64 k-points, cell with vacuum) to 7.8 min (56 atoms, 40 k-points, cell with vacuum) on 16 vCPUs (AMD EPYC), summing to 31 min.", "Together these used 18 vCPU-hours.", "These runs were for 5 cuts of its faces together."]}}